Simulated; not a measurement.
{"formula": "Tl3Cu2F7", "space_group": "I4/mmm", "property": "magnetic ordering temperature, exchange couplings and magnons", "method": {"name": "r²SCAN+U (U = 3 eV on Cu) fit to collinear orders' energies, with a classical Monte Carlo", "program": "The DFT code and UppASD 6.0.2", "known_error": "Our tests had too few crystals with such spins to give its error."}, "notes": ["The couplings are from the energies of collinear orders, with the relaxed crystal held. 13 runs were made, in cells of up to 24 atoms. The k-meshes have 32 to 64 points.", "The Curie–Weiss temperature is much rougher than an ordering temperature, and can have the wrong sign where couplings compete.", "With the same couplings, quantum spins S would have mean-field and Curie–Weiss temperatures (S + 1)/S times as large as these classical ones.", "With a U the couplings and magnons may still be too strong. Classical spins order too low, which can hide that in the temperature.", "The values leave out spin–orbit coupling.", "The remaining notes are on the crystal's structure and ground state.", "In our tests on five chlorides and bromides, the gap in r²SCAN with a U was up to 1.5 eV too narrow. We have tested no fluoride, whose gap may be several eV too narrow.", "r²SCAN+U can choose the wrong magnetic order, or give one to a crystal that really has none.", "Where Cu is beyond divalent, the gap and the moments can be false: r²SCAN with a U gave both to LaCuO₃, whose films are paramagnetic metals (Wang et al., arXiv:2504.07369, 2025)."], "caution": "Some of these results are doubtful; see the notes after them.", "values": {"neel_temperature_K": null}, "structure": {"cell": {"a": 4.207, "c": 21.294}, "sites": [["Tl", "2a", 0, 0, 0], ["Tl", "4e", 0, 0, 0.1815], ["Cu", "4e", 0, 0, 0.4085], ["F", "2b", 0, 0, 0.5], ["F", "4e", 0, 0, 0.3207], ["F", "8g", 0, 0.5, 0.0926]], "relaxed_in": "r²SCAN+U (U = 3 eV on Cu)", "starting_structure": "a calculated one from the Alexandria database"}, "ground_state": {"method": "r²SCAN+U", "program": "dft", "energy_above_hull_meV_per_atom": 18, "magnetic_order": "antiferromagnetic"}, "notes_on_the_results": {"notes": ["Without a U, this fit gave KCuF₃ five times its measured temperature, so with spins on Cu none of the figures below is given as a value.", "They are fitted to E = −Σ J e·e over pairs of unit vectors, so a positive J favours parallel spins. There are 6 couplings, out to 7.4 Å, which take in those of longer bonds. Of the couplings, 2 are too small to tell from none, and taken as none. The fit misses the energies by 0.06 meV per spin, where those energies span 20 meV per spin. The spins are Cu 1.0 μB, by the orders' net moments.", "The chief couplings in meV, each with the first atom's number of such neighbours and how their spins lie: Cu–Cu −15.5 (1 at 3.90 Å, opposed), −1.1 (4 at 4.21 Å, opposed), −0.13 (4 at 5.73 Å, parallel), −0.24 (4 at 5.95 Å, parallel).", "All of one atom's couplings add up to: Cu +18.3 meV. In such a sum each counts as positive where it favours this order. In the model, parallel spins lie 20 meV per spin above this order, with the structure held.", "In the model this order is stable against every small turn, so no spiral, canting or other order lies lower.", "In a classical Monte Carlo (UppASD) it orders at 7.3 K, against 71 K in mean field. In one direction its order has next to no stiffness, since its layers or chains are hardly coupled or since couplings cancel, and a lone layer or chain of such spins never quite orders. So the Monte Carlo's figure is only an estimate: the temperature at which the order spreads across the finite sample that was simulated, or across one of its layers. Whether and where the real crystal orders would depend on its anisotropy and on quantum fluctuations, which are left out. The Curie–Weiss temperature is −82 K for these classical spins.", "Magnons, by UppASD's linear spin-wave theory without anisotropy: their band is 30 meV wide, and long waves travel at 5.5 km/s in the fastest direction. The long waves' speed in the slowest direction couldn't be settled."]}, "run_times": {"this_property": ["r²SCAN+U single point, 9 runs (spin-polarised): from 14 s (12 atoms, 64 k-points) to 56 s (24 atoms, 32 k-points) on 4 vCPUs (Intel Xeon), summing to 4.5 min.", "r²SCAN+U single point, 4 runs (24 atoms, 36 k-points, spin-polarised): 10 to 41 s each on 16 vCPUs (Intel Xeon), summing to 85 s.", "UppASD, classical Heisenberg Monte Carlo temperature scan with the model's ground state and spin waves (4 spins and 26 couplings per cell, supercells of some thousands of spins): 29 s on 16 vCPUs (Intel Xeon).", "Together these used 48 vCPU-minutes."]}}